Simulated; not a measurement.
{"material": "amorphous Si₇₁B₂₉ oxide", "family": "silicate glasses and oxynitrides", "design": {"base": "Si", "second": "B", "second_percent": 29, "third": null, "third_percent": 0, "fourth": null, "fourth_percent": 0, "nitrogen": 0}, "nominal_atomic_percent": {"B": 10.16, "O": 64.97, "Si": 24.87}, "method": "One cell of this glass, which learned potentials quenched from the melt and DFT then relaxed. One cell's values scatter about the glass's. Springs kept the hot anions from pairing. So fast a quench leaves more disorder than a real glass has, and the composition may really crystallise or unmix. VASP then calculated the cells in r²SCAN+rVV10 at one k-point, without spin. A cell counts as relaxed if no force is over 0.15 eV/Å. A learned potential proposes how the ions follow a strain or a field, and directions in which it slides are pinned. That can leave one cell's modulus a fifth too high. The moduli are Voigt's averages, an upper bound. Neighbours are counted within 1.32 times the cation's usual distance to its three nearest anions, and their means are over the cations. The mean bond length averages each kind of bond's median. The formation energy is from the elements' crystals and molecules, whose runs had their own cutoff and k-meshes, with no correction. The electrons' responses are plain r²SCAN's. The spectrum is of independent electrons on a finer mesh, with the empty bands raised by HSE06's shift. Tauc's line is fitted where α is 30,000 to 200,000 per cm, and no gap is given where it ends well below the cells' lowest transitions. The index is at 633 nm, from ε∞ in a finite field, with that spectrum's dispersion.", "check_against_measurements": {"summary": "Against measurements on dense films and bulk glasses of oxides and oxynitrides, this method's mean error, and its root-mean-square error in a change, were: density 1% low and 5% (45 cases); Young's modulus 18% low and 21% (29 cases); index 1% high and 3% (34 cases); dielectric constant κ 3% low and 37% (76 cases); Tauc gap 13% low and 23% (31 cases, and 1 with no value). Over amorphous materials of all sorts, they were 1% high and 2% for 50 bond lengths, and 1% high and 13% for 53 coordination numbers. No formation energy or thermal conductivity was compared.", "properties": {"density": {"bar": "met", "least_change_taken_as_resolved": "12%"}, "Young's modulus": {"bar": "missed, with an error in a change of 21% (23% among films), against a bar of 11% and 64% for predicting no change", "least_change_taken_as_resolved": "26%"}, "refractive index": {"bar": "missed, with an error in a change of 4.1% among films, against a bar of 3.5% and 19% for predicting no change", "least_change_taken_as_resolved": "7%"}, "dielectric constant κ": {"bar": "missed, with an error in a change of 37% (45% among films), against a bar of 15% and 90% for predicting no change", "least_change_taken_as_resolved": "57%"}, "Tauc gap": {"bar": "missed, with an error in a change of 23%, against a bar of 9% and 39% for predicting no change", "least_change_taken_as_resolved": "26%"}, "mean bond length": {"bar": "missed, with an error in a change of 2.7% among films, against a bar of 2% and 22% for predicting no change", "least_change_taken_as_resolved": "4%"}, "mean coordination number": {"bar": "missed, with an error in a change of 13% (15% among films), against a bar of 10% and 69% for predicting no change", "least_change_taken_as_resolved": "17%"}}}, "atoms_in_the_cell": {"B": 10, "O": 65, "Si": 25}, "density_g_per_cm3": 2.173, "youngs_modulus_gpa": 53.44, "mean_coordination": 3.714, "mean_bond_length_angstrom": 1.563, "formation_energy_ev_per_atom": -2.824, "static_dielectric_constant": 3.889, "refractive_index": 1.475, "tauc_gap_ev": 7.772, "bulk_modulus_gpa": 30.661, "shear_modulus_gpa": 22.092, "electronic_dielectric_constant": 2.151, "hse06_gap_between_levels_at_gamma_ev": 6.285, "failures": [], "structure_from_the_learned_potential": {"cubic_cell_side_angstrom": 11.215, "positions_angstrom": {"B": [[5.44, 5.646, 7.237], [5.213, 6.462, 4.969], [2.532, 0.035, 1.432], [2.02, 0.025, 10.017], [8.283, 10.675, 9.139], [3.691, 5.321, 3.421], [11.098, 3.868, 3.261], [5.796, 3.231, 1.011], [11.049, 4.58, 0.891], [2.475, 6.603, 1.679]], "O": [[8.958, 7.707, 2.788], [7.126, 10.452, 8.35], [11.171, 4.388, 4.512], [4.683, 6.185, 6.214], [2.912, 5.455, 2.293], [9.819, 4.992, 0.462], [7.158, 3.365, 0.783], [8.24, 3.182, 3.15], [2.372, 1.691, 7.144], [7.447, 5.649, 2.384], [7.557, 7.562, 0.578], [6.722, 5.203, 7.08], [4.884, 5.507, 8.444], [2.396, 10.106, 9.316], [0.273, 8.291, 2.721], [1.668, 6.571, 0.563], [9.93, 9.533, 4.392], [4.528, 2.964, 6.314], [7.289, 9.906, 4.554], [5.026, 1.821, 4.019], [2.805, 7.833, 2.154], [3.331, 0.842, 2.211], [0.82, 4.191, 0.009], [7.616, 5.416, 10.293], [4.067, 2.517, 8.904], [1.819, 10.258, 2.037], [2.984, 9.251, 6.853], [0.108, 4.685, 2.215], [5.336, 6.835, 10.606], [8.887, 0.589, 3.591], [4.852, 8.89, 4.932], [4.431, 6.384, 3.856], [0.598, 3.374, 8.307], [9.068, 3.07, 10.158], [8.923, 11.201, 6.164], [6.377, 4.002, 4.804], [8.596, 2.102, 7.733], [9.819, 5.167, 8.953], [10.719, 2.552, 3.058], [2.179, 8.939, 4.403], [8.485, 8.146, 6.706], [9.477, 2.392, 5.356], [10.569, 6.972, 4.764], [8.818, 5.122, 5.426], [1.068, 5.813, 9.196], [1.272, 1.005, 9.416], [5.323, 0.444, 9.963], [4.885, 0.565, 7.385], [3.476, 11.108, 4.832], [3.234, 7.555, 9.03], [11.15, 5.479, 6.807], [4.899, 2.669, 0.186], [11.019, 1.161, 7.201], [6.587, 6.55, 4.863], [8.471, 0.581, 9.849], [5.572, 3.772, 2.264], [3.712, 4.138, 4.118], [5.297, 10.589, 3.006], [7.299, 7.74, 9.148], [4.86, 9.428, 8.625], [2.428, 0.253, 0.089], [6.365, 8.187, 2.771], [9.119, 9.615, 9.047], [6.64, 2.549, 9.34], [3.284, 5.216, 10.37]], "Si": [[0.062, 4.915, 8.298], [3.29, 9.067, 8.445], [4.912, 3.253, 4.76], [8.743, 10.569, 4.678], [8.202, 8.577, 8.131], [1.015, 1.826, 8.038], [9.046, 4.677, 10.278], [1.767, 8.862, 2.835], [7.238, 5.215, 5.542], [8.179, 2.089, 9.285], [4.163, 6.334, 9.599], [4.246, 0.505, 3.516], [9.314, 2.136, 3.766], [5.533, 10.866, 8.564], [7.226, 4.07, 2.296], [1.708, 5.421, 10.631], [10.402, 5.51, 5.385], [3.949, 1.928, 7.388], [5.221, 2.078, 9.939], [5.977, 9.353, 3.812], [10.215, 8.111, 3.696], [6.952, 6.88, 10.468], [9.534, 1.41, 6.626], [7.557, 7.267, 2.173], [3.377, 9.539, 5.302]]}}, "structure_relaxed_by_dft": {"cubic_cell_side_angstrom": 11.224, "positions_angstrom": {"B": [[5.452, 5.66, 7.252], [5.217, 6.479, 4.977], [2.547, 0.042, 1.43], [2.035, 0.028, 10.025], [8.306, 10.69, 9.152], [3.695, 5.325, 3.429], [11.106, 3.857, 3.267], [5.797, 3.24, 1.011], [11.053, 4.582, 0.885], [2.474, 6.605, 1.685]], "O": [[8.965, 7.71, 2.8], [7.134, 10.444, 8.364], [11.185, 4.39, 4.514], [4.697, 6.216, 6.232], [2.905, 5.455, 2.307], [9.824, 5.008, 0.454], [7.165, 3.39, 0.775], [8.243, 3.179, 3.147], [2.376, 1.683, 7.148], [7.453, 5.655, 2.393], [7.56, 7.56, 0.587], [6.734, 5.207, 7.087], [4.894, 5.511, 8.459], [2.419, 10.123, 9.316], [0.267, 8.315, 2.722], [1.675, 6.572, 0.56], [9.927, 9.539, 4.407], [4.539, 2.961, 6.318], [7.279, 9.92, 4.572], [5.045, 1.816, 4.026], [2.8, 7.838, 2.16], [3.34, 0.848, 2.221], [0.816, 4.198, 11.221], [7.623, 5.436, 10.281], [4.07, 2.512, 8.908], [1.837, 10.269, 2.033], [2.989, 9.25, 6.856], [0.099, 4.662, 2.209], [5.34, 6.836, 10.621], [8.872, 0.584, 3.608], [4.851, 8.883, 4.936], [4.431, 6.39, 3.866], [0.613, 3.376, 8.314], [9.069, 3.08, 10.176], [8.925, 11.213, 6.179], [6.398, 3.994, 4.816], [8.608, 2.104, 7.745], [9.838, 5.158, 8.956], [10.719, 2.539, 3.07], [2.179, 8.952, 4.399], [8.409, 8.177, 6.694], [9.471, 2.397, 5.362], [10.59, 6.979, 4.763], [8.835, 5.134, 5.425], [1.079, 5.819, 9.197], [1.274, 1.001, 9.421], [5.333, 0.439, 9.965], [4.898, 0.564, 7.387], [3.493, 11.113, 4.84], [3.243, 7.559, 9.045], [11.167, 5.478, 6.809], [4.907, 2.665, 0.185], [11.027, 1.169, 7.206], [6.597, 6.547, 4.861], [8.47, 0.59, 9.857], [5.578, 3.78, 2.273], [3.734, 4.142, 4.131], [5.295, 10.588, 3.009], [7.293, 7.785, 9.177], [4.867, 9.429, 8.612], [2.448, 0.248, 0.085], [6.373, 8.189, 2.784], [9.136, 9.629, 9.027], [6.644, 2.549, 9.345], [3.29, 5.208, 10.379]], "Si": [[0.074, 4.917, 8.301], [3.292, 9.068, 8.45], [4.931, 3.25, 4.765], [8.738, 10.572, 4.698], [8.157, 8.625, 8.124], [1.02, 1.825, 8.045], [9.051, 4.691, 10.281], [1.765, 8.878, 2.829], [7.254, 5.218, 5.548], [8.187, 2.1, 9.296], [4.168, 6.333, 9.614], [4.257, 0.506, 3.521], [9.309, 2.131, 3.771], [5.539, 10.866, 8.567], [7.234, 4.078, 2.295], [1.713, 5.42, 10.636], [10.422, 5.517, 5.388], [3.954, 1.928, 7.389], [5.225, 2.077, 9.945], [5.977, 9.356, 3.821], [10.225, 8.122, 3.701], [6.955, 6.896, 10.476], [9.542, 1.414, 6.631], [7.564, 7.271, 2.181], [3.376, 9.542, 5.305]]}}, "run_times": ["melt and quench on the learned potential PET-MAD-S 1.6, 4 runs (97 to 100 atoms): 4,007 to 4,420 s each on 4 vCPUs (AMD EPYC, Intel Xeon).", "r²SCAN+rVV10 relaxation in VASP, 6 runs (97 to 100 atoms): 231 to 648 s each on 16 vCPUs (AMD EPYC, Intel Xeon).", "r²SCAN response to a field in VASP, 4 runs (97 to 100 atoms): 569 to 1,422 s each on 16 vCPUs (AMD EPYC, Intel Xeon).", "r²SCAN response to a field in VASP (again, by damped steps, as the Born charges had missed their sum rule), 3 runs (97 to 100 atoms): 1,090 to 2,147 s each on 16 vCPUs (AMD EPYC, Intel Xeon).", "r²SCAN+rVV10 force constants in VASP, 4 runs (97 to 100 atoms): 426 to 659 s each on 16 vCPUs (AMD EPYC, Intel Xeon).", "r²SCAN+rVV10 elastic constants in VASP, 6 runs (97 to 100 atoms): 658 to 1,314 s each on 16 vCPUs (AMD EPYC, Intel Xeon).", "HSE06 levels in VASP, 4 runs (97 to 100 atoms): 112 to 156 s each on 16 vCPUs (AMD EPYC, Intel Xeon).", "r²SCAN optical spectrum in VASP, 4 runs (97 to 100 atoms): 348 to 626 s each on 16 vCPUs (AMD EPYC, Intel Xeon).", "melt and quench on the learned potential PET-MAD-S 1.6 (with VASP's single points, to correct its pressure), 2 runs (97 to 100 atoms): 2,573 to 3,100 s each on 4 vCPUs (Intel Xeon)."]}